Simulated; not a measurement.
{"formula": "ScVPt6", "space_group": "P4/mmm", "property": "magnetic ground state among collinear orders", "method": {"name": "r²SCAN", "program": "dft", "known_error": "On metals of V to Ni other than oxides and halides in our tests, it told rightly whether a magnet has a net moment or is an antiferromagnet in 82 of 96, made strong magnets' net moments 14% too large on average, and gave moments to 13 of 22 that have no magnetic order. Its competing phases and elements may have used any of our builds. Put on one zero, their energies agreed within 0.13 meV per atom in nine of ten, but about one magnetic run in fifty ended in another state."}, "notes": ["The moments are spins alone, and a site's is that within a sphere whose radius is about 0.4 of its atom's shortest bond.", "A label such as Pt2 counts that element's sites, in the structure's order.", "The values with spin–orbit coupling rest on a further run, with no atom moved and the spins started along c. All the others leave it out.", "Plain r²SCAN's moments in the antiferromagnetic metals that we tested were about right where the measured ones are large, but 1 to 2 μB too high where those are about 2 μB or less. Plain r²SCAN also gives moments, small or large, to many metals that have no magnetic order."], "caution": "Some of these results are doubtful; see the notes after them.", "structure": {"cell": {"a": 3.929, "c": 7.912}, "sites": [["Sc", "1a", 0, 0, 0], ["V", "1b", 0, 0, 0.5], ["Pt", "1c", 0.5, 0.5, 0], ["Pt", "1d", 0.5, 0.5, 0.5], ["Pt", "4i", 0, 0.5, 0.2577]], "relaxed_in": "r²SCAN", "starting_structure": "a calculated one from the Alexandria database"}, "values": {"magnetic_order": "antiferromagnetic", "kind_of_order_is_decided_in_this_method": true, "net_moment_μB_per_formula_unit": 0.0, "site_moments_μB": {"V": [1.43, -1.43], "Pt2": [0.07, -0.07], "Pt3": [0.03, -0.03]}, "with_spin_orbit": {"sizes_of_spin_moments_μB": {"V": 1.41}}, "without_it_on_the_same_k_points": {"sizes_of_spin_moments_μB": {"V": 1.45}}, "list_of_orders": [{"order": "the ground state's order (spins opposed in none of the V–V pairs at 3.93 Å and all at 7.91 Å)", "energy_meV_per_magnetic_atom": -5.2}, {"order": "spins opposed in none of the V–V pairs at 3.93 Å and half at 7.91 Å", "energy_meV_per_magnetic_atom": -2.7}, {"order": "parallel spins", "energy_meV_per_magnetic_atom": 0}, {"order": "spins opposed in all of the V–V pairs at 3.93 Å and all at 7.91 Å", "energy_meV_per_magnetic_atom": 37}]}, "ground_state": {"method": "r²SCAN", "program": "dft", "energy_above_hull_meV_per_atom": 2}, "notes_on_the_results": {"notes": ["By their coarse meshes of k-points, the list's energies can be several meV off.", "Spins are parallel out to 7.86 Å, and opposed in all of the V–V pairs at 7.91 Å and in none at 8.79 Å. The spins form alternating (001) layers, 7.9 Å apart.", "This is the lowest state found from nine collinear starts. The list's distances and energies, per V, are from rougher runs with fewer k-points, on the structure relaxed from parallel spins. With the full k-points, and relaxed only where that promised a gain, this state lies 5.7 meV per V below parallel spins. Relaxing this order promised next to no gain, so its structure is the one to which the parallel start relaxed. The list leaves out further states, from +43 up."]}}